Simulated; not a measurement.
{"formula": "ScRuSn", "space_group": "I4/mmm", "property": "surface energy and work function", "of": {"face": "(1 0 3)", "termination": "half a plane of Ru, with Sc at 0.34 Å beneath it as cut"}, "method": {"name": "r²SCAN on a slab", "program": "dft", "known_error": "In our r²SCAN tests, work functions were 0.2 eV too low on average and up to 0.7 (37 faces of 16 crystals), and five elements' mean surface energies within 21% of measurement; compounds' are untested."}, "notes": ["The surface stress is rough: in our test on one face of a metal, it went from 0.8 to 1.9 N/m with the mesh and the thickness.", "The cut leaves half of one plane on each side, and a face that ends in a whole plane can have very different values.", "The cut breaks 15.1 Sc–Sn (3.06 to 3.16 Å), 10.1 Ru–Sn (2.74 Å), 5.0 Ru–Ru (3.06 Å) and 5.0 Sc–Ru (2.74 Å) bonds per nm², for the two new faces together.", "The slab is bare and stoichiometric. A learned potential (PET-OMat) chose its cut and starting positions, from which r²SCAN relaxed it. A reconstruction may have been missed, and no other thickness was tried.", "The values leave out spin–orbit coupling."], "structure": {"cell": {"a": 4.322, "c": 13.078}, "sites": [["Sc", "4e", 0, 0, 0.1294], ["Ru", "4c", 0, 0.5, 0], ["Sn", "4e", 0, 0, 0.371]], "relaxed_in": "r²SCAN", "starting_structure": "a calculated one from the Open Quantum Materials Database", "slab": {"atoms": 60, "thickness_A": 15.3, "surface_cell": {"a": 8.64, "b": 9.46, "gamma": 103.2}}}, "values": {"surface_energy_J_per_m2": 1.58, "work_function_eV": 3.43, "tensile_surface_stress_averaged_over_directions_N_per_m": 0.4, "outer_atoms_move_out_from_slab_middle_A": {"Ru": -0.37}}, "ground_state": {"method": "r²SCAN", "program": "dft", "energy_above_hull_meV_per_atom": 0, "magnetic_order": "none"}, "notes_on_the_results": {"notes": ["Another cut of this face gives 1.63 J/m², as the mean of its two sides."]}, "run_times": {"this_property": ["The learned potential PET-OMat, first guess at the structure, which DFT may not use (6 atoms): 9 s on 4 vCPUs (AMD EPYC).", "The learned potential PET-OMat, screening and relaxations of candidate slabs, 3 runs (at most 112 atoms): from 51 s to 1.8 min (both of those: 1 face) on 16 vCPUs, summing to 4.1 min.", "r²SCAN relaxation in a fixed cell, 4 runs (cell with vacuum): from 9 s (12 atoms, 81 k-points, 5 steps) to 2.0 min (60 atoms, 20 k-points, 7 steps) on 16 vCPUs (AMD EPYC), summing to 5.0 min.", "r²SCAN single point, 3 runs: from 23 s (12 atoms, 169 k-points, cell with vacuum) to 75 s (6 atoms, 1,716 k-points) on 4 vCPUs (AMD EPYC), summing to 2.4 min.", "r²SCAN single point, 5 runs: from 41 s (6 atoms, 1,885 k-points) to 1.9 min (60 atoms, 42 k-points, cell with vacuum) on 16 vCPUs (AMD EPYC), summing to 6.7 min.", "Together these used 4.4 vCPU-hours.", "These runs were for 4 cuts of its faces together."]}}